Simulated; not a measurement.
{"formula": "Ba3Sc2NbO9", "space_group": "P-3m1", "property": "magnetocrystalline anisotropy and orbital moments", "method": {"name": "r²SCAN with spin–orbit coupling, by second variation with a local stand-in for r²SCAN's exchange–correlation kernel in the spins' response", "program": "dft", "known_error": "On 20 ferromagnetic metals in our tests, given their measured structures and orders, it had the measured easy direction for 15 and the anisotropy constant within a factor of two for 10, but another order can reverse its sign."}, "notes": ["These values belong to the calculated collinear order, which may well not be the real one, and another order would have others.", "The finest k-mesh has 1,920 points, with 122 empty bands and a smearing of 0.1 eV.", "An element's sites are numbered as they come in the structure.", "The remaining notes are on the crystal's structure and ground state.", "r²SCAN can give a metal moments that are too large, or that the real one lacks, and can choose the wrong order."], "caution": "The crystal's structure or ground state is in some doubt; see the notes after the results.", "structure": {"cell": {"a": 5.844, "c": 7.2}, "sites": [["Ba", "1a", 0, 0, 0], ["Ba", "2d", "1/3", "2/3", 0.33], ["Sc", "2d", "1/3", "2/3", 0.8316], ["Nb", "1b", 0, 0, 0.5], ["O", "3e", 0.5, 0, 0], ["O", "6i", 0.1614, 0.8386, 0.6594]], "relaxed_in": "r²SCAN", "starting_structure": "a calculated one from the Alexandria database"}, "values": {"anisotropy_constant_MJ_per_m3": null}, "ground_state": {"method": "r²SCAN", "program": "dft", "energy_above_hull_meV_per_atom": 32, "magnetic_order": "ferromagnetic", "kind_of_order_is_decided_in_this_method": false}, "notes_on_the_results": {"notes": ["None of the figures below is given as a value, since it is an oxide or a halide that comes out as a metal, which is often false and then spoils the anisotropy.", "Spin–orbit coupling is added to the collinear state by second variation. In r²SCAN the spin moments within atomic spheres are O1 0.24, O2 0.05 μB. The net spin moment gives μ₀M = 0.05 T.", "The easy axis comes out as c. Spins at right angles to it, along a, cost 0.0021 meV per magnetic atom more, so K = 0.0046 MJ/m³, to within about 0.0041 from the k-points and their smearing.", "Orbital moments within atomic spheres, in second variation, with the spins along c and then along a, and positive where parallel to the atom's spin: O1 0.006 and 0.003 μB.", "The remaining notes are on the crystal's structure and ground state.", "The magnetic order is undecided, since the lowest states are too close to rank with confidence.", "The ground state's Fermi level lies about 0.2 eV below a gap of about 3.3 eV, with 1 hole between them for every 15 atoms. The crystal's carriers and moments are those of holes in its anions' p bands. A functional without exact exchange spreads such holes too far, and so can a hybrid on the same symmetric structure. A real crystal would probably trap them, on single anions or in bonds between two, and not be a magnetic metal."]}, "run_times": {"this_property": ["r²SCAN single point with force-theorem magnetic anisotropy, 2 runs (15 atoms, 240 k-points, spin-polarised): 34 s and 1.8 min (1,920-point k-mesh for the non-self-consistent bands) on 16 vCPUs (AMD EPYC).", "pymatgen, Ewald sums of magnetic dipoles: 1 s on 4 vCPUs (AMD EPYC).", "Together these used 37 vCPU-minutes."]}}